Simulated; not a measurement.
{"formula": "La2Pd2Cu", "space_group": "Immm", "property": "optical response and colour of a metal", "method": {"name": "r²SCAN", "program": "dft", "known_error": "In our tests on 21 metals, its reflectance near 633 nm missed the measured one by 4 percentage points in the median, but by 19 to 28 in copper, TiN and AuAl₂, and in an earlier test by 38 in VN."}, "notes": ["The spectrum is that of independent particles, without local fields or spin–orbit coupling. The free electrons' damping isn't calculated, but taken as 0.1 eV. The transitions between bands are smeared by 0.1 eV, and their lifetimes, which would smooth peaks and dips, are left out.", "A reflectance is a flat surface's at normal incidence, and the colour is that of its mirror reflection in daylight. They and ε are means over polarisations. The film is free-standing and has that mean ε, and the sunlight is AM1.5G. The sphere is far smaller than the wavelength, and a value for a range is a mean over photon energy. The dip is the lowest clear local minimum from 390 to 750 nm, and its place is only rough.", "r²SCAN puts the filled d bands of Cu too high, so any transitions from them begin too low, in a true metal by some tenths of an eV. r²SCAN misplaces the f levels of La, so the transitions from or to them are unreliable.", "The lowest plasmon is taken as the first energy at which ε₁ rises through zero with an ε₂ under 2, or under 5 if that zero is sharp. The strongest peak of energy loss can lie far higher."], "values": {"unscreened_plasma_energy_of_free_electrons_eV": 3.83, "least_unscreened_plasma_energy_over_polarisations_eV": 3.31, "polarisation_of_plasmon_and_onset": "along a", "lowest_plasmon_eV": 6.29, "interband_onset_eV": null, "reflectance_percent": {"450 nm": 44, "550 nm": 46, "633 nm": 55, "650 nm": 56}, "permittivity_at_633_nm": {"ε1": -4.1, "ε2": 15}, "dip_in_reflectance": {"wavelength_nm": 510, "reflectance_percent": 43}, "interband_ε2": {"0.5 eV": 45, "0.75 eV": 43, "1 eV": 32, "1.25 eV": 23, "1.5 eV": 23, "2 eV": 14, "3 eV": 11, "5 eV": 7.7}, "plasmonic_quality_−ε1/ε2_at_633_nm": 0.26, "colour_CIELAB": {"L*": 75, "a*": 6, "b*": 4, "C*": 7}, "sunlight_absorbed_by_an_opaque_piece_percent": 44, "daylight_through_a_10_nm_film_percent": 34, "width_of_hyperbolic_range_eV": 0.0, "absorption_of_a_small_sphere_in_water_um2_per_um3": {"400 to 700 nm": 18, "700 to 1350 nm": 6.1}, "mean_interband_ε2_from_800_to_2500_nm": 32}, "structure": {"cell": {"a": 4.586, "b": 5.675, "c": 8.558}, "sites": [["La", "4i", 0, 0, 0.3057], ["Pd", "4g", 0, 0.251, 0], ["Cu", "2b", 0, 0.5, 0.5]], "relaxed_in": "r²SCAN", "starting_structure": "a calculated one from the Alexandria database"}, "ground_state": {"method": "r²SCAN", "program": "dft", "energy_above_hull_meV_per_atom": 68, "magnetic_order": "none"}, "notes_on_the_results": {"notes": ["The free electrons' plasma energy is 3.83 eV (4.2 along a, 3.9 along b and 3.3 along c). The plasmon is given for light polarised along a, where the crystal conducts best. That polarisation's ε₁ first rises through zero at 1.33 eV, but with an ε₂ of 19 that is too damped to count as a plasmon. The lowest zero that is sharp, or has little loss, is the plasmon at 6.29 eV. By axis, the lowest plasmons are: 6.29 eV (a zero at 1.33 eV is too damped) along a, none under 8 eV along b and none under 8 eV (a zero at 0.54 eV is too damped) along c.", "For light polarised along a, the ε₂ of the transitions between bands is already over 1 at 0.3 eV, the lowest energy that is looked at, so no onset is given. A clear window, in which it stays under 1 just above the plasmon, is looked for only where the plasmon lies under 5 eV.", "At 633 nm, depending on the polarisation, it reflects 55% along a, 59% along b and 51% along c, a contrast of 8 points.", "The absorption of a small sphere of it in water has no strong, clear peak between 0.5 and 5 eV, but rises to 72 μm² per μm³ by 5 eV. The sphere's plasmon needs ε₁ near −3.5 and a small ε₂.", "From 2.17 eV to 4.18 eV, ε₁ is negative for one polarisation and positive for another, and that is the widest of several such stretches. But to count as hyperbolic it has to be larger in size than ε₂ in both, and no such range is 0.05 eV wide. Within that stretch it comes nearest at 3.00 eV, where ε is 1.3 + 9.7i along a, −3.7 + 11i along b and 7.3 + 13i along c.", "The remaining notes are on the crystal's structure and ground state.", "Another structure of this formula, one from Alexandria in space group C2/m, lies 29 meV per atom below the crystal."]}, "run_times": {"this_property": ["r²SCAN single point with independent-particle optics (5 atoms, 576 k-points, 288-point k-mesh for the optics, 105 bands, k·p interpolation between the k-points): 58 s on 4 vCPUs (AMD EPYC)."]}}